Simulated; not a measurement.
{"series": "on α-cristobalite SiO₂(101) with 4.9 single silanols per nm²: first a precursor of Al binds at O–H and loses Me as CH₄; and in this step H₂O₂ replaces the grafted group's Me with OOH, releasing CH₄", "what_changes": "the rest of the precursor", "about": "These values are gathered from the members' own records, and the series may have further members that aren't given here. A pair of members is compared in the methods that have both. The methods disagree on it if two put it in opposite orders, each by more than any stated margin, and it's otherwise too close to tell if one is within that margin. Signs are counted likewise. A percentage is null where the mean size is within the margin. Agreement between methods doesn't show that they're right.", "quantities": [{"quantity": "the barrier from the lowest earlier minimum on the surface to the saddle, in eV", "methods_and_checks": [{"for": ["AlMe₂(OiPr) monomer"], "about": "Plane-wave PAW DFT on slabs in VASP 6.6.1, with no zero-point terms. A learned potential proposed the structures, r²SCAN+rVV10 converged them, and any other method is a single point on those. This sort of step missed our check against measurements. Against 4 measured apparent activation energies, of silanes with silica's OH and of water with Al–CH₃, with zero-point terms added, r²SCAN+rVV10 was off by 0.27 eV on average (31% of their mean size), and too low in 2. On the same structures the error was 0.26 eV (30%) in HSE06-D3(BJ), 0.28 eV (33%) in rev-vdW-DF2, 0.48 eV (56%) in RPBE. Of 5 differences over 0.3 eV between those cases, r²SCAN+rVV10 had the right sign in 3, and was off by 0.45 eV (55%) on average. One reference was measured in supercritical CO₂, and one is our slope through two measured rates. No barrier of a metal precursor, or on a nitride, was checked. As a rough test of energies, one molecule's ligand exchanges in r²SCAN+rVV10 released this share of a whole cycle's measured heat, which includes the film's condensation: 72% for Al₂O₃. These checks, and any counts of repeated searches, are from calculations in our DFT code, another code. On our DFT code's structures for 81 cases, VASP's barriers and energies differed from that code's by a mean 0.016 eV in r²SCAN+rVV10 (1.4% of their mean size), by 0.009 eV or less in HSE06-D3(BJ) and RPBE (under 1%), and by 0.031 eV in rev-vdW-DF2 (3%). In the 38 quickest of 64 cases that were repeated whole, r²SCAN+rVV10's values differed by a median 0.013 eV (1%). But three of those searches ended with another path or site, and had values up to fourfold, or 1.5 eV, apart. RPBE has no dispersion term, so can put a state that dispersion binds, as it does a large adsorbed molecule, far too high. The methods' agreement is therefore also counted without it."}, {"for": ["AlMe₂Cl monomer", "AlMe₃ monomer"], "about": "Plane-wave PAW DFT on slabs in VASP 6.6.1, with no zero-point terms. A learned potential proposed the structures, r²SCAN+rVV10 converged them, and any other method is a single point on those. This sort of step missed our check against measurements. Against 4 measured apparent activation energies, of silanes with silica's OH and of water with Al–CH₃, with zero-point terms added, r²SCAN+rVV10 was off by 0.27 eV on average (31% of their mean size), and too low in 2. On the same structures the error was 0.26 eV (30%) in HSE06-D3(BJ), 0.28 eV (33%) in rev-vdW-DF2, 0.48 eV (56%) in RPBE. Of 5 differences over 0.3 eV between those cases, r²SCAN+rVV10 had the right sign in 3, and was off by 0.45 eV (55%) on average. One reference was measured in supercritical CO₂, and one is our slope through two measured rates. No barrier of a metal precursor, or on a nitride, was checked. As a rough test of energies, one molecule's ligand exchanges in r²SCAN+rVV10 released this share of a whole cycle's measured heat, which includes the film's condensation: 72% for Al₂O₃. These checks, and any counts of repeated searches, are from calculations in our DFT code, another code. On our DFT code's structures for 81 cases, VASP's barriers and energies differed from that code's by a mean 0.016 eV in r²SCAN+rVV10 (1.4% of their mean size), by 0.009 eV or less in HSE06-D3(BJ) and RPBE (under 1%), and by 0.031 eV in rev-vdW-DF2 (3%). In the 38 quickest of 64 cases that were repeated whole, r²SCAN+rVV10's values differed by a median 0.013 eV (1%). But three of those searches ended with another path or site, and had values up to fourfold, or 1.5 eV, apart. RPBE has no dispersion term, so can put a state that dispersion binds, as it does a large adsorbed molecule, far too high. The methods' agreement is therefore also counted without it. A value “on a cluster” is a hybrid's on the slab, corrected to the named method on a cluster that is cut from it, and so isn't independent of that hybrid's."}], "members": [{"member": "AlMe₂(OiPr) monomer", "note": "Its own record lists a doubt.", "r²SCAN+rVV10": 0.94, "HSE06-D3(BJ)": 1.14, "rev-vdW-DF2": 0.98, "RPBE": 1.27}, {"member": "AlMe₂Cl monomer", "r²SCAN+rVV10": 1.07, "CCSD(T) on a cluster": 1.27, "HSE06-D3(BJ)": 1.13, "rev-vdW-DF2": 1.03, "RPBE": 0.98, "ωB97M-V on a cluster": 1.23}, {"member": "AlMe₃ monomer", "note": "Its own record lists a doubt.", "r²SCAN+rVV10": 0.76, "CCSD(T) on a cluster": 1.06, "HSE06-D3(BJ)": 0.86, "rev-vdW-DF2": 0.71, "RPBE": 0.77, "ωB97M-V on a cluster": 1.01}], "agreement": {"margin": 0.03, "all methods but RPBE and CCSD(T) on a cluster and ωB97M-V on a cluster": {"on_each_member's_sign": {"agree": 3, "disagree": 0}, "on_each_pair's_order": {"agree": 2, "disagree": 0, "too_close_to_tell": 1}}, "all methods": {"on_each_member's_sign": {"agree": 3, "disagree": 0}, "on_each_pair's_order": {"agree": 2, "disagree": 1}}, "HSE06-D3(BJ) against r²SCAN+rVV10": {"on_each_member's_sign": {"agree": 3, "disagree": 0}, "on_each_pair's_order": {"agree": 2, "disagree": 0, "too_close_to_tell": 1}, "mean_difference": 0.12, "mean_absolute_difference_as_percent_of_the_mean_size": 13.0, "mean_absolute_difference_in_changes_between_members_as_percent_of_their_mean_size": 45.2}, "rev-vdW-DF2 against r²SCAN+rVV10": {"on_each_member's_sign": {"agree": 3, "disagree": 0}, "on_each_pair's_order": {"agree": 3, "disagree": 0}, "mean_difference": -0.0167, "mean_absolute_difference_as_percent_of_the_mean_size": 4.7, "mean_absolute_difference_in_changes_between_members_as_percent_of_their_mean_size": 29.0}, "RPBE against r²SCAN+rVV10": {"on_each_member's_sign": {"agree": 3, "disagree": 0}, "on_each_pair's_order": {"agree": 2, "disagree": 1}, "mean_difference": 0.0833, "mean_absolute_difference_as_percent_of_the_mean_size": 15.5, "mean_absolute_difference_in_changes_between_members_as_percent_of_their_mean_size": 135.5}, "CCSD(T) on a cluster against r²SCAN+rVV10": {"on_each_member's_sign": {"agree": 2, "disagree": 0}, "on_each_pair's_order": {"agree": 1, "disagree": 0}, "mean_difference": 0.25, "mean_absolute_difference_as_percent_of_the_mean_size": 27.3, "mean_absolute_difference_in_changes_between_members_as_percent_of_their_mean_size": 32.3}, "ωB97M-V on a cluster against r²SCAN+rVV10": {"on_each_member's_sign": {"agree": 2, "disagree": 0}, "on_each_pair's_order": {"agree": 1, "disagree": 0}, "mean_difference": 0.205, "mean_absolute_difference_as_percent_of_the_mean_size": 22.4, "mean_absolute_difference_in_changes_between_members_as_percent_of_their_mean_size": 29.0}}}, {"quantity": "the largest rise on the whole way from the reactants to the products, any desorption included, in eV", "methods_and_checks": [{"for": ["AlMe₂(OiPr) monomer"], "about": "Plane-wave PAW DFT on slabs in VASP 6.6.1, with no zero-point terms. A learned potential proposed the structures, r²SCAN+rVV10 converged them, and any other method is a single point on those. This sort of step missed our check against measurements. Against 4 measured apparent activation energies, of silanes with silica's OH and of water with Al–CH₃, with zero-point terms added, r²SCAN+rVV10 was off by 0.27 eV on average (31% of their mean size), and too low in 2. On the same structures the error was 0.26 eV (30%) in HSE06-D3(BJ), 0.28 eV (33%) in rev-vdW-DF2, 0.48 eV (56%) in RPBE. Of 5 differences over 0.3 eV between those cases, r²SCAN+rVV10 had the right sign in 3, and was off by 0.45 eV (55%) on average. One reference was measured in supercritical CO₂, and one is our slope through two measured rates. No barrier of a metal precursor, or on a nitride, was checked. As a rough test of energies, one molecule's ligand exchanges in r²SCAN+rVV10 released this share of a whole cycle's measured heat, which includes the film's condensation: 72% for Al₂O₃. These checks, and any counts of repeated searches, are from calculations in our DFT code, another code. On our DFT code's structures for 81 cases, VASP's barriers and energies differed from that code's by a mean 0.016 eV in r²SCAN+rVV10 (1.4% of their mean size), by 0.009 eV or less in HSE06-D3(BJ) and RPBE (under 1%), and by 0.031 eV in rev-vdW-DF2 (3%). In the 38 quickest of 64 cases that were repeated whole, r²SCAN+rVV10's values differed by a median 0.013 eV (1%). But three of those searches ended with another path or site, and had values up to fourfold, or 1.5 eV, apart. RPBE has no dispersion term, so can put a state that dispersion binds, as it does a large adsorbed molecule, far too high. The methods' agreement is therefore also counted without it."}, {"for": ["AlMe₂Cl monomer", "AlMe₃ monomer"], "about": "Plane-wave PAW DFT on slabs in VASP 6.6.1, with no zero-point terms. A learned potential proposed the structures, r²SCAN+rVV10 converged them, and any other method is a single point on those. This sort of step missed our check against measurements. Against 4 measured apparent activation energies, of silanes with silica's OH and of water with Al–CH₃, with zero-point terms added, r²SCAN+rVV10 was off by 0.27 eV on average (31% of their mean size), and too low in 2. On the same structures the error was 0.26 eV (30%) in HSE06-D3(BJ), 0.28 eV (33%) in rev-vdW-DF2, 0.48 eV (56%) in RPBE. Of 5 differences over 0.3 eV between those cases, r²SCAN+rVV10 had the right sign in 3, and was off by 0.45 eV (55%) on average. One reference was measured in supercritical CO₂, and one is our slope through two measured rates. No barrier of a metal precursor, or on a nitride, was checked. As a rough test of energies, one molecule's ligand exchanges in r²SCAN+rVV10 released this share of a whole cycle's measured heat, which includes the film's condensation: 72% for Al₂O₃. These checks, and any counts of repeated searches, are from calculations in our DFT code, another code. On our DFT code's structures for 81 cases, VASP's barriers and energies differed from that code's by a mean 0.016 eV in r²SCAN+rVV10 (1.4% of their mean size), by 0.009 eV or less in HSE06-D3(BJ) and RPBE (under 1%), and by 0.031 eV in rev-vdW-DF2 (3%). In the 38 quickest of 64 cases that were repeated whole, r²SCAN+rVV10's values differed by a median 0.013 eV (1%). But three of those searches ended with another path or site, and had values up to fourfold, or 1.5 eV, apart. RPBE has no dispersion term, so can put a state that dispersion binds, as it does a large adsorbed molecule, far too high. The methods' agreement is therefore also counted without it. A value “on a cluster” is a hybrid's on the slab, corrected to the named method on a cluster that is cut from it, and so isn't independent of that hybrid's."}], "members": [{"member": "AlMe₂(OiPr) monomer", "note": "Its own record lists a doubt.", "r²SCAN+rVV10": 0.94, "HSE06-D3(BJ)": 1.14, "rev-vdW-DF2": 0.98, "RPBE": 1.27}, {"member": "AlMe₂Cl monomer", "r²SCAN+rVV10": 1.07, "CCSD(T) on a cluster": 1.27, "HSE06-D3(BJ)": 1.13, "rev-vdW-DF2": 1.03, "RPBE": 0.98, "ωB97M-V on a cluster": 1.23}, {"member": "AlMe₃ monomer", "note": "Its own record lists a doubt.", "r²SCAN+rVV10": 0.76, "CCSD(T) on a cluster": 1.06, "HSE06-D3(BJ)": 0.86, "rev-vdW-DF2": 0.71, "RPBE": 0.77, "ωB97M-V on a cluster": 1.01}], "agreement": {"margin": 0.03, "all methods but RPBE and CCSD(T) on a cluster and ωB97M-V on a cluster": {"on_each_member's_sign": {"agree": 3, "disagree": 0}, "on_each_pair's_order": {"agree": 2, "disagree": 0, "too_close_to_tell": 1}}, "all methods": {"on_each_member's_sign": {"agree": 3, "disagree": 0}, "on_each_pair's_order": {"agree": 2, "disagree": 1}}, "HSE06-D3(BJ) against r²SCAN+rVV10": {"on_each_member's_sign": {"agree": 3, "disagree": 0}, "on_each_pair's_order": {"agree": 2, "disagree": 0, "too_close_to_tell": 1}, "mean_difference": 0.12, "mean_absolute_difference_as_percent_of_the_mean_size": 13.0, "mean_absolute_difference_in_changes_between_members_as_percent_of_their_mean_size": 45.2}, "rev-vdW-DF2 against r²SCAN+rVV10": {"on_each_member's_sign": {"agree": 3, "disagree": 0}, "on_each_pair's_order": {"agree": 3, "disagree": 0}, "mean_difference": -0.0167, "mean_absolute_difference_as_percent_of_the_mean_size": 4.7, "mean_absolute_difference_in_changes_between_members_as_percent_of_their_mean_size": 29.0}, "RPBE against r²SCAN+rVV10": {"on_each_member's_sign": {"agree": 3, "disagree": 0}, "on_each_pair's_order": {"agree": 2, "disagree": 1}, "mean_difference": 0.0833, "mean_absolute_difference_as_percent_of_the_mean_size": 15.5, "mean_absolute_difference_in_changes_between_members_as_percent_of_their_mean_size": 135.5}, "CCSD(T) on a cluster against r²SCAN+rVV10": {"on_each_member's_sign": {"agree": 2, "disagree": 0}, "on_each_pair's_order": {"agree": 1, "disagree": 0}, "mean_difference": 0.25, "mean_absolute_difference_as_percent_of_the_mean_size": 27.3, "mean_absolute_difference_in_changes_between_members_as_percent_of_their_mean_size": 32.3}, "ωB97M-V on a cluster against r²SCAN+rVV10": {"on_each_member's_sign": {"agree": 2, "disagree": 0}, "on_each_pair's_order": {"agree": 1, "disagree": 0}, "mean_difference": 0.205, "mean_absolute_difference_as_percent_of_the_mean_size": 22.4, "mean_absolute_difference_in_changes_between_members_as_percent_of_their_mean_size": 29.0}}}, {"quantity": "the saddle's energy from the gas, in eV", "methods_and_checks": [{"for": ["AlMe₂(OiPr) monomer"], "about": "Plane-wave PAW DFT on slabs in VASP 6.6.1, with no zero-point terms. A learned potential proposed the structures, r²SCAN+rVV10 converged them, and any other method is a single point on those. This sort of step missed our check against measurements. Against 4 measured apparent activation energies, of silanes with silica's OH and of water with Al–CH₃, with zero-point terms added, r²SCAN+rVV10 was off by 0.27 eV on average (31% of their mean size), and too low in 2. On the same structures the error was 0.26 eV (30%) in HSE06-D3(BJ), 0.28 eV (33%) in rev-vdW-DF2, 0.48 eV (56%) in RPBE. Of 5 differences over 0.3 eV between those cases, r²SCAN+rVV10 had the right sign in 3, and was off by 0.45 eV (55%) on average. One reference was measured in supercritical CO₂, and one is our slope through two measured rates. No barrier of a metal precursor, or on a nitride, was checked. As a rough test of energies, one molecule's ligand exchanges in r²SCAN+rVV10 released this share of a whole cycle's measured heat, which includes the film's condensation: 72% for Al₂O₃. These checks, and any counts of repeated searches, are from calculations in our DFT code, another code. On our DFT code's structures for 81 cases, VASP's barriers and energies differed from that code's by a mean 0.016 eV in r²SCAN+rVV10 (1.4% of their mean size), by 0.009 eV or less in HSE06-D3(BJ) and RPBE (under 1%), and by 0.031 eV in rev-vdW-DF2 (3%). In the 38 quickest of 64 cases that were repeated whole, r²SCAN+rVV10's values differed by a median 0.013 eV (1%). But three of those searches ended with another path or site, and had values up to fourfold, or 1.5 eV, apart. RPBE has no dispersion term, so can put a state that dispersion binds, as it does a large adsorbed molecule, far too high. The methods' agreement is therefore also counted without it."}, {"for": ["AlMe₂Cl monomer", "AlMe₃ monomer"], "about": "Plane-wave PAW DFT on slabs in VASP 6.6.1, with no zero-point terms. A learned potential proposed the structures, r²SCAN+rVV10 converged them, and any other method is a single point on those. This sort of step missed our check against measurements. Against 4 measured apparent activation energies, of silanes with silica's OH and of water with Al–CH₃, with zero-point terms added, r²SCAN+rVV10 was off by 0.27 eV on average (31% of their mean size), and too low in 2. On the same structures the error was 0.26 eV (30%) in HSE06-D3(BJ), 0.28 eV (33%) in rev-vdW-DF2, 0.48 eV (56%) in RPBE. Of 5 differences over 0.3 eV between those cases, r²SCAN+rVV10 had the right sign in 3, and was off by 0.45 eV (55%) on average. One reference was measured in supercritical CO₂, and one is our slope through two measured rates. No barrier of a metal precursor, or on a nitride, was checked. As a rough test of energies, one molecule's ligand exchanges in r²SCAN+rVV10 released this share of a whole cycle's measured heat, which includes the film's condensation: 72% for Al₂O₃. These checks, and any counts of repeated searches, are from calculations in our DFT code, another code. On our DFT code's structures for 81 cases, VASP's barriers and energies differed from that code's by a mean 0.016 eV in r²SCAN+rVV10 (1.4% of their mean size), by 0.009 eV or less in HSE06-D3(BJ) and RPBE (under 1%), and by 0.031 eV in rev-vdW-DF2 (3%). In the 38 quickest of 64 cases that were repeated whole, r²SCAN+rVV10's values differed by a median 0.013 eV (1%). But three of those searches ended with another path or site, and had values up to fourfold, or 1.5 eV, apart. RPBE has no dispersion term, so can put a state that dispersion binds, as it does a large adsorbed molecule, far too high. The methods' agreement is therefore also counted without it. A value “on a cluster” is a hybrid's on the slab, corrected to the named method on a cluster that is cut from it, and so isn't independent of that hybrid's."}], "members": [{"member": "AlMe₂(OiPr) monomer", "note": "Its own record lists a doubt.", "r²SCAN+rVV10": 0.03, "HSE06-D3(BJ)": 0.3, "rev-vdW-DF2": 0.14, "RPBE": 0.9}, {"member": "AlMe₂Cl monomer", "r²SCAN+rVV10": 0.12, "CCSD(T) on a cluster": 0.45, "HSE06-D3(BJ)": 0.29, "rev-vdW-DF2": 0.2, "RPBE": 0.61, "ωB97M-V on a cluster": 0.42}, {"member": "AlMe₃ monomer", "note": "Its own record lists a doubt.", "r²SCAN+rVV10": -0.14, "CCSD(T) on a cluster": 0.28, "HSE06-D3(BJ)": 0.07, "rev-vdW-DF2": -0.1, "RPBE": 0.44, "ωB97M-V on a cluster": 0.25}], "agreement": {"margin": 0.03, "all methods but RPBE and CCSD(T) on a cluster and ωB97M-V on a cluster": {"on_each_member's_sign": {"agree": 1, "disagree": 1, "too_close_to_tell": 1}, "on_each_pair's_order": {"agree": 2, "disagree": 0, "too_close_to_tell": 1}}, "all methods": {"on_each_member's_sign": {"agree": 1, "disagree": 1, "too_close_to_tell": 1}, "on_each_pair's_order": {"agree": 2, "disagree": 1}}, "HSE06-D3(BJ) against r²SCAN+rVV10": {"on_each_member's_sign": {"agree": 1, "disagree": 1, "too_close_to_tell": 1}, "on_each_pair's_order": {"agree": 2, "disagree": 0, "too_close_to_tell": 1}, "mean_difference": 0.217, "mean_absolute_difference_as_percent_of_the_mean_size": 224.1, "mean_absolute_difference_in_changes_between_members_as_percent_of_their_mean_size": 38.5}, "rev-vdW-DF2 against r²SCAN+rVV10": {"on_each_member's_sign": {"agree": 2, "disagree": 0, "too_close_to_tell": 1}, "on_each_pair's_order": {"agree": 3, "disagree": 0}, "mean_difference": 0.0767, "mean_absolute_difference_as_percent_of_the_mean_size": 79.3, "mean_absolute_difference_in_changes_between_members_as_percent_of_their_mean_size": 26.9}, "RPBE against r²SCAN+rVV10": {"on_each_member's_sign": {"agree": 1, "disagree": 1, "too_close_to_tell": 1}, "on_each_pair's_order": {"agree": 2, "disagree": 1}, "mean_difference": 0.647, "mean_absolute_difference_as_percent_of_the_mean_size": 669.0, "mean_absolute_difference_in_changes_between_members_as_percent_of_their_mean_size": 146.2}, "CCSD(T) on a cluster against r²SCAN+rVV10": {"on_each_member's_sign": {"agree": 1, "disagree": 1}, "on_each_pair's_order": {"agree": 1, "disagree": 0}, "mean_difference": 0.375, "mean_absolute_difference_as_percent_of_the_mean_size": 288.5, "mean_absolute_difference_in_changes_between_members_as_percent_of_their_mean_size": 34.6}, "ωB97M-V on a cluster against r²SCAN+rVV10": {"on_each_member's_sign": {"agree": 1, "disagree": 1}, "on_each_pair's_order": {"agree": 1, "disagree": 0}, "mean_difference": 0.345, "mean_absolute_difference_as_percent_of_the_mean_size": 265.4, "mean_absolute_difference_in_changes_between_members_as_percent_of_their_mean_size": 34.6}}}, {"quantity": "the adsorption energy, in eV", "methods_and_checks": [{"for": ["AlMe₂(OiPr) monomer"], "about": "Plane-wave PAW DFT on slabs in VASP 6.6.1, with no zero-point terms. A learned potential proposed the structures, r²SCAN+rVV10 converged them, and any other method is a single point on those. This sort of step missed our check against measurements. Against 4 measured apparent activation energies, of silanes with silica's OH and of water with Al–CH₃, with zero-point terms added, r²SCAN+rVV10 was off by 0.27 eV on average (31% of their mean size), and too low in 2. On the same structures the error was 0.26 eV (30%) in HSE06-D3(BJ), 0.28 eV (33%) in rev-vdW-DF2, 0.48 eV (56%) in RPBE. Of 5 differences over 0.3 eV between those cases, r²SCAN+rVV10 had the right sign in 3, and was off by 0.45 eV (55%) on average. One reference was measured in supercritical CO₂, and one is our slope through two measured rates. No barrier of a metal precursor, or on a nitride, was checked. As a rough test of energies, one molecule's ligand exchanges in r²SCAN+rVV10 released this share of a whole cycle's measured heat, which includes the film's condensation: 72% for Al₂O₃. These checks, and any counts of repeated searches, are from calculations in our DFT code, another code. On our DFT code's structures for 81 cases, VASP's barriers and energies differed from that code's by a mean 0.016 eV in r²SCAN+rVV10 (1.4% of their mean size), by 0.009 eV or less in HSE06-D3(BJ) and RPBE (under 1%), and by 0.031 eV in rev-vdW-DF2 (3%). In the 38 quickest of 64 cases that were repeated whole, r²SCAN+rVV10's values differed by a median 0.013 eV (1%). But three of those searches ended with another path or site, and had values up to fourfold, or 1.5 eV, apart. RPBE has no dispersion term, so can put a state that dispersion binds, as it does a large adsorbed molecule, far too high. The methods' agreement is therefore also counted without it."}, {"for": ["AlMe₂Cl monomer", "AlMe₃ monomer"], "about": "Plane-wave PAW DFT on slabs in VASP 6.6.1, with no zero-point terms. A learned potential proposed the structures, r²SCAN+rVV10 converged them, and any other method is a single point on those. This sort of step missed our check against measurements. Against 4 measured apparent activation energies, of silanes with silica's OH and of water with Al–CH₃, with zero-point terms added, r²SCAN+rVV10 was off by 0.27 eV on average (31% of their mean size), and too low in 2. On the same structures the error was 0.26 eV (30%) in HSE06-D3(BJ), 0.28 eV (33%) in rev-vdW-DF2, 0.48 eV (56%) in RPBE. Of 5 differences over 0.3 eV between those cases, r²SCAN+rVV10 had the right sign in 3, and was off by 0.45 eV (55%) on average. One reference was measured in supercritical CO₂, and one is our slope through two measured rates. No barrier of a metal precursor, or on a nitride, was checked. As a rough test of energies, one molecule's ligand exchanges in r²SCAN+rVV10 released this share of a whole cycle's measured heat, which includes the film's condensation: 72% for Al₂O₃. These checks, and any counts of repeated searches, are from calculations in our DFT code, another code. On our DFT code's structures for 81 cases, VASP's barriers and energies differed from that code's by a mean 0.016 eV in r²SCAN+rVV10 (1.4% of their mean size), by 0.009 eV or less in HSE06-D3(BJ) and RPBE (under 1%), and by 0.031 eV in rev-vdW-DF2 (3%). In the 38 quickest of 64 cases that were repeated whole, r²SCAN+rVV10's values differed by a median 0.013 eV (1%). But three of those searches ended with another path or site, and had values up to fourfold, or 1.5 eV, apart. RPBE has no dispersion term, so can put a state that dispersion binds, as it does a large adsorbed molecule, far too high. The methods' agreement is therefore also counted without it. A value “on a cluster” is a hybrid's on the slab, corrected to the named method on a cluster that is cut from it, and so isn't independent of that hybrid's."}], "members": [{"member": "AlMe₂(OiPr) monomer", "note": "Its own record lists a doubt.", "r²SCAN+rVV10": -0.91, "HSE06-D3(BJ)": -0.84, "rev-vdW-DF2": -0.84, "RPBE": -0.37}, {"member": "AlMe₂Cl monomer", "r²SCAN+rVV10": -0.94, "CCSD(T) on a cluster": -0.82, "HSE06-D3(BJ)": -0.84, "rev-vdW-DF2": -0.83, "RPBE": -0.37, "ωB97M-V on a cluster": -0.81}, {"member": "AlMe₃ monomer", "note": "Its own record lists a doubt.", "r²SCAN+rVV10": -0.9, "CCSD(T) on a cluster": -0.78, "HSE06-D3(BJ)": -0.79, "rev-vdW-DF2": -0.82, "RPBE": -0.33, "ωB97M-V on a cluster": -0.77}], "agreement": {"margin": 0.03, "all methods but RPBE and CCSD(T) on a cluster and ωB97M-V on a cluster": {"on_each_member's_sign": {"agree": 3, "disagree": 0}, "on_each_pair's_order": {"agree": 0, "disagree": 0, "too_close_to_tell": 3}}, "all methods": {"on_each_member's_sign": {"agree": 3, "disagree": 0}, "on_each_pair's_order": {"agree": 0, "disagree": 0, "too_close_to_tell": 3}}, "HSE06-D3(BJ) against r²SCAN+rVV10": {"on_each_member's_sign": {"agree": 3, "disagree": 0}, "on_each_pair's_order": {"agree": 1, "disagree": 0, "too_close_to_tell": 2}, "mean_difference": 0.0933, "mean_absolute_difference_as_percent_of_the_mean_size": 10.2, "mean_absolute_difference_in_changes_between_members_as_percent_of_their_mean_size": null}, "rev-vdW-DF2 against r²SCAN+rVV10": {"on_each_member's_sign": {"agree": 3, "disagree": 0}, "on_each_pair's_order": {"agree": 0, "disagree": 0, "too_close_to_tell": 3}, "mean_difference": 0.0867, "mean_absolute_difference_as_percent_of_the_mean_size": 9.5, "mean_absolute_difference_in_changes_between_members_as_percent_of_their_mean_size": null}, "RPBE against r²SCAN+rVV10": {"on_each_member's_sign": {"agree": 3, "disagree": 0}, "on_each_pair's_order": {"agree": 1, "disagree": 0, "too_close_to_tell": 2}, "mean_difference": 0.56, "mean_absolute_difference_as_percent_of_the_mean_size": 61.1, "mean_absolute_difference_in_changes_between_members_as_percent_of_their_mean_size": null}, "CCSD(T) on a cluster against r²SCAN+rVV10": {"on_each_member's_sign": {"agree": 2, "disagree": 0}, "on_each_pair's_order": {"agree": 1, "disagree": 0}, "mean_difference": 0.12, "mean_absolute_difference_as_percent_of_the_mean_size": 13.0, "mean_absolute_difference_in_changes_between_members_as_percent_of_their_mean_size": 0.0}, "ωB97M-V on a cluster against r²SCAN+rVV10": {"on_each_member's_sign": {"agree": 2, "disagree": 0}, "on_each_pair's_order": {"agree": 1, "disagree": 0}, "mean_difference": 0.13, "mean_absolute_difference_as_percent_of_the_mean_size": 14.1, "mean_absolute_difference_in_changes_between_members_as_percent_of_their_mean_size": 0.0}}}, {"quantity": "the reaction energy, in eV", "methods_and_checks": [{"for": ["AlMe₂(OiPr) monomer"], "about": "Plane-wave PAW DFT on slabs in VASP 6.6.1, with no zero-point terms. A learned potential proposed the structures, r²SCAN+rVV10 converged them, and any other method is a single point on those. This sort of step missed our check against measurements. Against 4 measured apparent activation energies, of silanes with silica's OH and of water with Al–CH₃, with zero-point terms added, r²SCAN+rVV10 was off by 0.27 eV on average (31% of their mean size), and too low in 2. On the same structures the error was 0.26 eV (30%) in HSE06-D3(BJ), 0.28 eV (33%) in rev-vdW-DF2, 0.48 eV (56%) in RPBE. Of 5 differences over 0.3 eV between those cases, r²SCAN+rVV10 had the right sign in 3, and was off by 0.45 eV (55%) on average. One reference was measured in supercritical CO₂, and one is our slope through two measured rates. No barrier of a metal precursor, or on a nitride, was checked. As a rough test of energies, one molecule's ligand exchanges in r²SCAN+rVV10 released this share of a whole cycle's measured heat, which includes the film's condensation: 72% for Al₂O₃. These checks, and any counts of repeated searches, are from calculations in our DFT code, another code. On our DFT code's structures for 81 cases, VASP's barriers and energies differed from that code's by a mean 0.016 eV in r²SCAN+rVV10 (1.4% of their mean size), by 0.009 eV or less in HSE06-D3(BJ) and RPBE (under 1%), and by 0.031 eV in rev-vdW-DF2 (3%). In the 38 quickest of 64 cases that were repeated whole, r²SCAN+rVV10's values differed by a median 0.013 eV (1%). But three of those searches ended with another path or site, and had values up to fourfold, or 1.5 eV, apart. RPBE has no dispersion term, so can put a state that dispersion binds, as it does a large adsorbed molecule, far too high. The methods' agreement is therefore also counted without it."}, {"for": ["AlMe₂Cl monomer", "AlMe₃ monomer"], "about": "Plane-wave PAW DFT on slabs in VASP 6.6.1, with no zero-point terms. A learned potential proposed the structures, r²SCAN+rVV10 converged them, and any other method is a single point on those. This sort of step missed our check against measurements. Against 4 measured apparent activation energies, of silanes with silica's OH and of water with Al–CH₃, with zero-point terms added, r²SCAN+rVV10 was off by 0.27 eV on average (31% of their mean size), and too low in 2. On the same structures the error was 0.26 eV (30%) in HSE06-D3(BJ), 0.28 eV (33%) in rev-vdW-DF2, 0.48 eV (56%) in RPBE. Of 5 differences over 0.3 eV between those cases, r²SCAN+rVV10 had the right sign in 3, and was off by 0.45 eV (55%) on average. One reference was measured in supercritical CO₂, and one is our slope through two measured rates. No barrier of a metal precursor, or on a nitride, was checked. As a rough test of energies, one molecule's ligand exchanges in r²SCAN+rVV10 released this share of a whole cycle's measured heat, which includes the film's condensation: 72% for Al₂O₃. These checks, and any counts of repeated searches, are from calculations in our DFT code, another code. On our DFT code's structures for 81 cases, VASP's barriers and energies differed from that code's by a mean 0.016 eV in r²SCAN+rVV10 (1.4% of their mean size), by 0.009 eV or less in HSE06-D3(BJ) and RPBE (under 1%), and by 0.031 eV in rev-vdW-DF2 (3%). In the 38 quickest of 64 cases that were repeated whole, r²SCAN+rVV10's values differed by a median 0.013 eV (1%). But three of those searches ended with another path or site, and had values up to fourfold, or 1.5 eV, apart. RPBE has no dispersion term, so can put a state that dispersion binds, as it does a large adsorbed molecule, far too high. The methods' agreement is therefore also counted without it. A value “on a cluster” is a hybrid's on the slab, corrected to the named method on a cluster that is cut from it, and so isn't independent of that hybrid's."}], "members": [{"member": "AlMe₂(OiPr) monomer", "note": "Its own record lists a doubt.", "r²SCAN+rVV10": -1.7, "HSE06-D3(BJ)": -1.52, "rev-vdW-DF2": -1.6, "RPBE": -1.4}, {"member": "AlMe₂Cl monomer", "r²SCAN+rVV10": -1.62, "HSE06-D3(BJ)": -1.43, "rev-vdW-DF2": -1.47, "RPBE": -1.43}, {"member": "AlMe₃ monomer", "note": "Its own record lists a doubt.", "r²SCAN+rVV10": -1.86, "HSE06-D3(BJ)": -1.68, "rev-vdW-DF2": -1.77, "RPBE": -1.61}], "agreement": {"margin": 0.03, "all methods but RPBE": {"on_each_member's_sign": {"agree": 3, "disagree": 0}, "on_each_pair's_order": {"agree": 3, "disagree": 0}}, "all methods": {"on_each_member's_sign": {"agree": 3, "disagree": 0}, "on_each_pair's_order": {"agree": 2, "disagree": 0, "too_close_to_tell": 1}}, "HSE06-D3(BJ) against r²SCAN+rVV10": {"on_each_member's_sign": {"agree": 3, "disagree": 0}, "on_each_pair's_order": {"agree": 3, "disagree": 0}, "mean_difference": 0.183, "mean_absolute_difference_as_percent_of_the_mean_size": 10.6, "mean_absolute_difference_in_changes_between_members_as_percent_of_their_mean_size": 4.2}, "rev-vdW-DF2 against r²SCAN+rVV10": {"on_each_member's_sign": {"agree": 3, "disagree": 0}, "on_each_pair's_order": {"agree": 3, "disagree": 0}, "mean_difference": 0.113, "mean_absolute_difference_as_percent_of_the_mean_size": 6.6, "mean_absolute_difference_in_changes_between_members_as_percent_of_their_mean_size": 25.0}, "RPBE against r²SCAN+rVV10": {"on_each_member's_sign": {"agree": 3, "disagree": 0}, "on_each_pair's_order": {"agree": 2, "disagree": 0, "too_close_to_tell": 1}, "mean_difference": 0.247, "mean_absolute_difference_as_percent_of_the_mean_size": 14.3, "mean_absolute_difference_in_changes_between_members_as_percent_of_their_mean_size": 45.8}}}]}